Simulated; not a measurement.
{"formula": "K2NaPbF8", "space_group": "P2/m", "property": "effective masses", "method": {"name": "r²SCAN without spin–orbit coupling or phonons, as the bare bands' conductivity masses, averaged over each edge's carriers at 300 K", "program": "The DFT code and BoltzTraP2 26.3.1"}, "notes": ["A carrier's mass is the harmonic mean over directions.", "The distance to the next band is the least at one k-point, among the states within 0.1 eV of the edge.", "A density-of-states mass is that of one band with both spins which would hold as many carriers.", "The moments are held in their order, which a real crystal may have lost at 300 K. Another order, even of nearly the same energy, can halve or double a heavy mass.", "Values are capped at 50 mₑ. A heavier mass is only rough, and the interpolation's noise can make it far too light.", "Coordinates of k are in the reciprocal axes of the conventional cell.", "The remaining notes are on the crystal's structure and ground state.", "Where the moments lie on non-metals, the gap in r²SCAN can be far narrower than a hybrid functional's.", "r²SCAN can choose the wrong magnetic order, or give one to a crystal that really has none."], "caution": "Some of these results are doubtful; see the notes after them.", "values": {"electron_mass_mₑ": 13, "electron_masses_by_direction_mₑ": {"along c": 4.5, "normal to the bc plane": "over 50", "along b": "over 50"}, "electron_density_of_states_mass_mₑ": 11, "effective_density_of_conduction_states_at_300_K_per_cm3": 8.8e+20, "conduction_bottom_at": "zone-boundary point k = (0, 0, 0.5)", "distance_to_the_next_conduction_band_of_its_spin_eV": 1.71, "distance_to_the_conduction_bottom_of_the_other_spin_eV": 1.7, "hole_mass_mₑ": 22, "hole_masses_by_direction_mₑ": {"at 3° from a": 13, "along b": 32, "at 3° from the normal to the ab plane": 37}, "hole_density_of_states_mass_mₑ": 12, "effective_density_of_valence_states_at_300_K_per_cm3": 1e+21, "valence_top_at": "zone-boundary point k = (0.5, 0, 0)", "distance_to_the_next_valence_band_of_its_spin_eV": 0.0, "distance_to_the_valence_top_of_the_other_spin_eV": 0.06}, "structure": {"cell": {"a": 4.466, "b": 7.533, "c": 5.789, "beta": 96.04}, "sites": [["K", "2i", 0, 0.248, 0], ["Na", "1g", 0.5, 0, 0.5], ["Pb", "1h", 0.5, 0.5, 0.5], ["F", "2m", 0.0175, 0, 0.3332], ["F", "2n", 0.0838, 0.5, 0.2984], ["F", "4o", 0.4387, 0.2863, 0.7236]], "relaxed_in": "r²SCAN", "starting_structure": "a calculated one from the Alexandria database"}, "ground_state": {"method": "r²SCAN", "program": "dft", "energy_above_hull_meV_per_atom": 52, "magnetic_order": "ferromagnetic", "kind_of_order_is_decided_in_this_method": false}, "notes_on_the_results": {"notes": ["Electrons, whose edge lies at the zone-boundary point k = (0, 0, 0.5): 4.52 mₑ along c, 240 normal to the bc plane and 920 along b, with a harmonic mean of 13.3. Their density-of-states mass, that of one band with both spins which would hold as many carriers as all their valleys do, is 10.7 mₑ. At the edge's own wavevector, the next band of its spin lies 2.08 eV higher. Among the states within 0.1 eV of the edge, that vertical distance falls to about 1.71 eV. The other spin's edge lies about 1.70 eV higher.", "HSE06 puts the valence top at zone-boundary point k = (0, 0, 0.5), so the holes' masses may differ from these.", "The gap of these bands, 2.17 eV, is well under HSE06's, 4.07, so their edges may be other states than the real ones, or have other shapes.", "The remaining notes are on the crystal's structure and ground state.", "The magnetic order is undecided, since the lowest states are too close to rank with confidence.", "The gap depends on the order: in r²SCAN and on the same k-points, another state, with opposed spins and no net moment, has a gap that is 0.08 eV wider."], "on_the_method": {"known_error": "We have no test on magnets or on bands as narrow as its electrons' and holes', whose masses depend strongly on the functional, and whose real carriers often hop as small polarons."}}, "run_times": {"this_property": ["r²SCAN single point with band energies, 5 runs (12 atoms, 224 k-points, spin-polarised): from 25 s (bands at 156 k-points) to 35 s (bands at 320 k-points) on 16 vCPUs (Intel Xeon), summing to 2.5 min.", "BoltzTraP2, band interpolation and Boltzmann transport (12 atoms, 16 bands, 503 irreducible k-points): 10 s on 4 vCPUs (Intel Xeon).", "Together these used 40 vCPU-minutes."]}}